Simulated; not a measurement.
{"fragment": "HCO", "formula": "CHO", "covered_by": "I*, 6 in the cell, or 5.4 a nm²", "face": "Mo(321)", "about": "Part of a network of reactions for the thermal atomic layer deposition of Mo on itself. The slab was cut from the crystal at rev-vdW-DF2's lattice (a = 3.149 Å), and is 8.2 Å thick, with its lowest 45% of atoms held. It has narrow (110) terraces, between close-packed steps. In rev-vdW-DF2's tests of this slab with Cl, CO and an adatom, a finer k-mesh than the energies' moved an energy of adsorption by up to 0.02 eV (0.9%), a wider cell (where the site was the same) by 0.010 eV (0.5%), and more held layers by 0.007 eV (0.4%), where the percentages are of those energies' mean size.", "method": "Plane-wave PAW DFT in our DFT code. rev-vdW-DF2 made the structures and vibrations, from starts that learned potentials proposed, and r²SCAN+rVV10, optB88-vdW and RPBE are single points on those structures. optB88-vdW is close kin to rev-vdW-DF2, so their agreement shows little. RPBE has no dispersion, so it binds large fragments too weakly, to the slab and to each other. A star marks what is adsorbed. Energies are electronic, with no zero-point energy unless they say so. PET-MAD ran with D3 dispersion. The slab is Mo66, with its lowest 30 atoms held, in a cell of 1.11 nm² by 25 Å, with a dipole correction. Its k-mesh is 2×2 shifted for structures and 3×3 for energies, which are extrapolated from a Gaussian smearing of 0.2 eV. Each energy had a search for lower electronic states. rev-vdW-DF2's also tested for a magnet, and the other methods have spin only where it found one. In a bond or a structure the slab's atoms are marked (s) and the layer's (l), and z is from the slab's highest atom under the layer alone. Atoms count as bonded within 1.22 times the sum of their covalent radii plus 0.1 Å, and hollows of different stacking aren't told apart. Wavenumbers are with the slab held still, so by the reduced mass the stretch of a bond to one of its atoms is too low, by up to about half where that atom is much the lighter. The layer is held still too, so the stretch of a heavy atom's bond to one of its light atoms can be several times too low. The layer's copies are spectators, and whatever the equation names is added to them. Every structure has that same count, which stay whole on the slab but are arranged anew, and its energy is taken against the layer alone, as its own search arranged it, which needn't be the lowest way. What is added can squeeze the spectators into the rest of a small cell, which can cost more than on a wide face at this coverage. Only a metal atom that is added, bare or in a complex, may bond to spectators, and not if one of its ligands is their like. Any other bond to one counts as another species, and so as another step. Whether such a layer would form, or last at a process's temperature, isn't tested here.", "the_layer_alone_in_rev-vdW-DF2": {"copies_by_their_bonds": {"I to 3 Mo": 3, "I to 2 Mo": 3}}, "known_errors": ["Against 9 binding energies of H, O and small molecules on Ru, Rh and Ir, derived from measurements, the mean absolute error was 0.33 eV (29% of the mean size) in rev-vdW-DF2, 0.49 (43%) in r²SCAN+rVV10, 0.33 (29%) in optB88-vdW and 0.29 (25%) in RPBE. In rev-vdW-DF2, all of them were too strong. RPBE's error is mostly that of NH₃ and two alkanes, which it binds too weakly or not at all. In rev-vdW-DF2, 7 differences between them of over 0.2 eV (0.61 on average) were 25% off, and 100% had the right sign. So rev-vdW-DF2 missed our pass mark (0.2 eV and 25%, with differences under 50% off and 85% right in sign). Trends between faces are barely tested. No measured case had a halogen, a precursor or a large ligand, or was on Mo or a compound.", "That check is of clean faces. Among spectators only two values were checked, water's binding among O on Ru and CO's barrier to burning among O on Rh (with 0.44 of a layer, against the measured 0.5), and the mean absolute error was 0.18 eV (20% of the mean size) in rev-vdW-DF2, 0.33 (37%) in r²SCAN+rVV10, 0.18 (21%) in optB88-vdW and 0.27 (30%) in RPBE. These are too few for a pass.", "A lower arrangement may exist. A fragment that is no step's reactant has seldom had such a start.", "Of 161 random states and tops on covered faces, a search twice as long from another seed found one lower by over 0.1 eV for 29 (18%), by 1.12 eV at most, and only a higher one for 25. It found one for 1 of the 2 that had none.", "In 14 random cases with no spin in the narrower cells, VASP's r²SCAN+rVV10 gave the saddles' heights over their two ends within 0.008 eV of this program's on average (1.0% of their mean size), and 0.04 eV at worst."], "search": "The learned potential PET-MAD relaxed 68 starts, and then 32 changes to the lowest. Some were set aside, as it bonded to a spectator (5 starts); it broke up (4 starts). Another learned potential relaxed the lowest again. DFT relaxed 5 of the proposed structures.", "reaction": "CH4(g) + H2O(g) → HCO* + 2.5 H2(g)", "its_energy_eV": {"covered": {"rev-vdW-DF2": 1.01, "r²SCAN+rVV10": 1.12, "optB88-vdW": 1.02, "RPBE": 1.95, "range": "0.94 eV, 74% of their mean size (0.11 eV without RPBE)", "signs": "agree"}, "clean": {"rev-vdW-DF2": 0.19, "r²SCAN+rVV10": 0.21, "optB88-vdW": 0.16, "RPBE": 0.89}}, "rise_from_the_clean_face_eV": {"rev-vdW-DF2": 0.83, "r²SCAN+rVV10": 0.9, "optB88-vdW": 0.87, "RPBE": 1.06, "range": "0.23 eV, 25% of their mean size (0.07 eV without RPBE)", "signs": "agree"}, "in_rev-vdW-DF2": {"bonded": "C to 3 Mo; O to 2 Mo", "bonded_on_the_clean_face": "C to 3 Mo; O to 2 Mo", "bonds_to_the_slab_Å": {"C1–Mo(s)": [2.14, 2.34, 2.34], "O3–Mo(s)": [2.08, 2.09]}, "own_bonds_Å": {"C1–H2": 1.1, "C1–O3": 1.43}, "bader_charge_e": -1.14, "bader_charges_e": {"C1": -0.14, "H2": 0.05, "O3": -1.04}, "work_function_eV": {"the_layer_alone": 4.39, "with_it": 4.51}, "wavenumbers_cm-1": "197 345 408 433 506 722 847 1197 2948", "to_the_nearest_spectators_Å": ["O3–I(l) 3.25", "O3–I(l) 3.30", "C1–I(l) 3.34"], "structure_Å": "C1 0.00 0.00 0.92; H2 -0.19 -0.64 1.80; O3 0.50 1.26 1.39; Mo(s) -1.24 0.30 -0.80; Mo(s) 0.92 -1.36 -0.74; Mo(s) 2.02 0.80 0.05; Mo(s) -0.19 2.69 0.04; I(l) 3.20 -0.19 2.51; I(l) -1.21 3.85 2.48; I(l) -3.32 0.37 1.14"}, "run_times": ["a search for a fragment's layers with the learned potential PET-MAD (78 atoms): 1,413 s on 16 vCPUs (AMD EPYC).", "anneals by molecular dynamics, and relaxations with a learned potential, and not DFT (72 atoms): 88 s on one shared H100.", "relaxations with a learned potential, and not DFT, 2 runs (72 to 75 atoms): 1 to 2 s each on one shared H100.", "rev-vdW-DF2 relaxation of a slab in our DFT code, 9 runs (72 to 75 atoms): 96 to 429 s each on 16 vCPUs (AMD EPYC, Intel Xeon).", "rev-vdW-DF2 single point on a slab in our DFT code, with a search for lower electronic states, 4 runs (72 to 75 atoms): 29 to 505 s each on 16 vCPUs (AMD EPYC).", "a search for a fragment's poses with the learned potential PET-MAD (69 atoms): 143 s on 16 vCPUs (Intel Xeon).", "a search for a fragment's poses among spectators with the learned potential PET-MAD (75 atoms): 247 s on 16 vCPUs (Intel Xeon).", "r²SCAN+rVV10 single point on a slab in our DFT code, with a search for lower electronic states, 2 runs (72 to 75 atoms): 160 to 238 s each on 16 vCPUs (AMD EPYC).", "optB88-vdW single point on a slab in our DFT code, with a search for lower electronic states, 2 runs (72 to 75 atoms): 90 to 115 s each on 16 vCPUs (AMD EPYC, Intel Xeon).", "RPBE single point on a slab in our DFT code, with a search for lower electronic states, 2 runs (72 to 75 atoms): 47 to 70 s each on 16 vCPUs (AMD EPYC).", "rev-vdW-DF2 force constants of an adsorbate by finite differences in our DFT code (75 atoms): 521 s on 16 vCPUs (Intel Xeon)."]}